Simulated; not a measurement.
{"formula": "Ba2Pt4CuGe3", "space_group": "P-4m2", "property": "Bader charges", "method": {"name": "r²SCAN, with Bader's analysis of the density", "program": "our DFT code", "known_error": "In our tests on over 100 crystals, our DFT code's and VASP's mean charges of an element differed by 0.01 e in the median, and by about 0.3 e at most, in perchlorates, where our DFT code's match a calculation with all the electrons."}, "notes": ["Sites are numbered by element in the order of the structure's list, and are given only where an element's atoms differ by 0.05 e or more.", "A Bader charge is not an oxidation state: in a salt it's usually smaller, and in an alloy it also counts how the atoms share the space.", "Our own script averages the atoms' charges, and gives any maximum of the density on a bond between two like atoms of a non-metal or metalloid to those atoms.", "Electrons between the atoms, as in an electride, count as an atom's unless the density has a maximum there.", "The values leave out spin–orbit coupling."], "values": {"mean_charges_e": {"Ba": 1.31, "Pt": -0.92, "Cu": 0.17, "Ge": 0.31}, "charges_of_unlike_sites_e": {"Pt1": -0.8, "Pt2": -0.81, "Pt3": -1.04, "Ge1": 0.25, "Ge2": 0.34}, "mean_basin_volumes_Å3": {"Ba": 23.4, "Pt": 23.8, "Cu": 13.9, "Ge": 16.6}}, "structure": {"cell": {"a": 4.476, "c": 10.266}, "sites": [["Ba", "2g", 0, 0.5, 0.2569], ["Pt", "1a", 0, 0, 0], ["Pt", "1b", 0.5, 0.5, 0], ["Pt", "2g", 0, 0.5, 0.6243], ["Cu", "1c", 0.5, 0.5, 0.5], ["Ge", "1d", 0, 0, 0.5], ["Ge", "2g", 0, 0.5, 0.8794]], "relaxed_in": "r²SCAN", "starting_structure": "a calculated one from the Alexandria database"}, "ground_state": {"method": "r²SCAN", "program": "our DFT code", "energy_above_hull_meV_per_atom": 67, "magnetic_order": "none"}, "run_times": {"this_property": ["Our DFT code, r²SCAN single point with Bader charges (10 atoms, 432 k-points): 48 s on 4 vCPUs (AMD EPYC)."]}}